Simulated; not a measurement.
{"step": "CH2CHCH2* → CH2CHCH* + H*", "face": "Co(0001)", "about": "Part of a network of reactions for the thermal atomic layer deposition of Co on itself. The slab was cut from the crystal at rev-vdW-DF2's lattice (a = 2.478, c = 4.003 Å), and is 6.0 Å thick, with its lowest 50% of atoms held. It's a magnet in rev-vdW-DF2, with up to 1.7 μB on an atom, and the learned potentials that proposed its structures take no spin. In rev-vdW-DF2's tests of this slab with Cl, CO and an adatom, a finer k-mesh than the energies' moved an energy of adsorption by up to 0.02 eV (1.2%), a wider cell (where the site was the same) by 0.01 eV (0.7%), and more held layers by 0.02 eV (0.9%), where the percentages are of those energies' mean size. r²SCAN+rVV10 makes the clean slab a stronger magnet than rev-vdW-DF2 does (1.80 μB an atom against 1.67), and can stand apart on it: counted from CH₄ and H₂, it puts a C atom 0.67 eV higher, against at most 0.13 on the pure metals without spin.", "method": "Plane-wave PAW DFT in our DFT code. rev-vdW-DF2 made the structures and vibrations, from starts that learned potentials proposed, and r²SCAN+rVV10, optB88-vdW and RPBE are single points on those structures. optB88-vdW is close kin to rev-vdW-DF2, so their agreement shows little, and RPBE has no dispersion, so it binds large fragments too weakly. A star marks what is adsorbed. Each fragment is alone in its cell on a clean face, where a film that grows is crowded and rough. Energies are electronic, with no zero-point energy unless they say so. The slab is Co64, with its lowest 32 atoms held, in a cell of 0.85 nm² by 22.5 Å, with a dipole correction. Its k-mesh is 2×2 shifted for structures and 3×3 shifted for energies, which are extrapolated from a Gaussian smearing of 0.2 eV. Each energy had a search for lower electronic states. rev-vdW-DF2's also tested for a magnet, and the other methods have spin only where it found one. Wavenumbers are with the slab held still, so by the reduced mass the stretch of a bond to one of its atoms is too low, by up to about half where that atom is much the lighter. Reactants and products are each at their lowest found, and apart, from runs that aren't among those timed here. Atoms count as bonded within 1.22 times the sum of their covalent radii plus 0.1 Å, and hollows of different stacking aren't told apart.", "search": "The learned potential PET-MAD began 18 scans and 40 guesses with the bonds half made, and refined the lowest, which it also tried at 24 other places. Another learned potential climbed from 32 copies of the lowest tops. DFT tried 4 of the lowest paths, and a lower one may exist. Moves between sites and conformers are taken to be faster than the step. One calculator jumped between all these structures, which is the likely cause of any warning on its trajectory's energy.", "known_errors": ["Against 15 barriers of small molecules on Ru, Rh, Ir and NiAl, derived from measurements (three are those of functionals that match molecular beams, one of them RPBE), the mean absolute error was 0.41 eV (46% of the mean size) in rev-vdW-DF2, 0.50 (55%) in r²SCAN+rVV10, 0.35 (39%) in optB88-vdW and 0.16 (18%) in RPBE. On average rev-vdW-DF2 put the 7 from the gas 0.56 eV (77%) too low, the 5 splittings on the surface 0.29 eV (31%) too low and the 3 recombinations 0.28 eV (22%) too high. In rev-vdW-DF2, 29 differences between them of over 0.2 eV (0.87 on average) were 58% off, and 86% had the right sign. So rev-vdW-DF2 missed our pass mark (0.2 eV and 25%, with differences under 50% off and 85% right in sign). RPBE met it. Trends between faces are barely tested. No measured case had a halogen, a precursor or a large ligand, or was on Mo or a silicide.", "A random 162 steps were searched again on PET-MAD alone, about three times as hard and from another seed. In rev-vdW-DF2 its top was over 0.1 eV lower (about 14% of a typical barrier) in 24, and that much higher in 11. Only 10 of the lower ones were converged saddles that lead to the products, and those were at most 0.5 eV lower.", "As a test of the program alone, VASP made r²SCAN+rVV10 single points on the same structures for 1099 steps of smaller fragments without spin. Its barriers differed from our DFT code's by a mean 0.004 eV (0.6% of their mean size), and by at most 0.03."], "outcome": "The top is a saddle that was converged on DFT's forces, with a negative curvature along its mode. DFT relaxations from its two sides gave the structures before and after it. Those could stop at 0.05 eV/Å, so either may be a shelf and no true minimum.", "top_above_the_reactants_eV": {"rev-vdW-DF2": 0.5, "r²SCAN+rVV10": 0.7, "optB88-vdW": 0.55, "RPBE": 0.61, "range": "0.20 eV, 34% of their mean size (0.20 eV without RPBE)"}, "reaction_energy_eV": {"rev-vdW-DF2": 0.0, "r²SCAN+rVV10": 0.09, "optB88-vdW": 0.04, "RPBE": 0.08, "range": "0.09 eV, of values near zero (0.09 eV without RPBE)", "signs": "too near zero to tell"}, "rates": {"about": "By transition-state theory, at kT/h over the highest in free energy of the top and the two sides, with no tunnelling, diffusion or count of equivalent paths. Where two fragments meet, a constant is per site, and is to be multiplied by both coverages. The adsorbate's atoms vibrate harmonically on a rigid slab, with imaginary modes and those under 50 cm⁻¹ raised to that, which understates the entropy of what is loosely bound.", "°C": [200, 300, 400], "forward": {"rev-vdW-DF2_zero_point_change_to_the_top_eV": -0.14, "rev-vdW-DF2_prefactor_over_the_top_at_300_°C_per_s": "7.2e+12", "log10_rate_constant_per_s": {"rev-vdW-DF2": [9.0, 9.7, 10.2], "r²SCAN+rVV10": [6.8, 7.9, 8.7], "optB88-vdW": [8.4, 9.2, 9.8], "RPBE": [7.8, 8.7, 9.4], "range": [2.2, 1.8, 1.5], "range_without_RPBE": [2.2, 1.8, 1.5]}}, "backward": {"rev-vdW-DF2_zero_point_change_to_the_top_eV": -0.02, "rev-vdW-DF2_prefactor_over_the_top_at_300_°C_per_s": "1.4e+13", "log10_rate_constant_per_s": {"rev-vdW-DF2": [8.0, 8.9, 9.6], "r²SCAN+rVV10": [6.8, 8.0, 8.8], "optB88-vdW": [7.9, 8.9, 9.6], "RPBE": [7.7, 8.7, 9.4], "range": [1.2, 0.9, 0.8], "range_without_RPBE": [1.2, 0.9, 0.8]}}}, "in_rev-vdW-DF2": {"apart": {"CH2CHCH2*": "C to 3 Co (×2); C to 1 Co", "CH2CHCH*": "C to 3 Co (×2); C to 1 Co; H to 1 Co", "H*": "H to 3 Co"}, "along_the_path": {"before": {"eV_against_the_top_on_the_structures_mesh": -0.49, "parting_C1–H3_Å": 1.13, "bonded": "C to 3 Co (×2); C to 1 Co"}, "top": {"eV_against_the_top_on_the_structures_mesh": 0.0, "parting_C1–H3_Å": 1.69, "bonded": "C to 3 Co (×2); H to 1 Co (×2); C to 1 Co"}, "after": {"eV_against_the_top_on_the_structures_mesh": -0.49, "parting_C1–H3_Å": 2.82, "bonded": "C to 3 Co (×2); H to 3 Co; C to 1 Co"}}, "at_the_top": {"bonds_to_the_slab_Å": {"C1–Co(s)": [1.92, 2.1, 2.11], "H3–Co(s)": [1.52], "C4–Co(s)": [2.01], "C6–Co(s)": [2.14, 2.2, 2.28], "H8–Co(s)": [1.84]}, "own_bonds_Å": {"C1–H2": 1.12, "C1–C4": 1.43, "C4–H5": 1.09, "C4–C6": 1.45, "C6–H7": 1.11, "C6–H8": 1.14}, "bader_charge_e": -0.67, "bader_charges_e": {"C1": -0.36, "H2": 0.04, "H3": -0.07, "C4": -0.1, "H5": 0.05, "C6": -0.3, "H7": 0.04, "H8": 0.02}, "work_function_eV": {"clean": 5.21, "with_it": 4.42}, "d_band_centre_of_the_bonded_atoms_when_clean_eV": -1.39, "moment_of_the_cell_μB": {"clean": 106.89, "with_it": 105.15}, "largest_move_of_a_slab_atom_Å": 0.11, "wavenumbers_cm-1": "781i 166 191 252 308 345 448 464 574 686 774 850 960 1000 1045 1121 1186 1320 1353 1814 2496 2765 2919 3038", "structure_Å": "C1 0.00 0.00 1.50; H2 -0.94 -0.33 2.01; H3 -0.06 1.68 1.57; C4 1.19 -0.55 2.07; H5 1.12 -1.36 2.80; C6 2.48 0.00 1.71; H7 3.35 -0.46 2.22; H8 2.54 1.13 1.84; Co(s) -1.22 -0.89 0.02; Co(s) 1.28 -0.91 0.10; Co(s) 0.00 1.31 0.10; Co(s) 3.76 -0.88 0.03; Co(s) 2.55 1.29 0.01"}}, "run_times": ["a search for a fragment's poses with the learned potential PET-MAD (72 atoms): 300 s on 16 vCPUs (AMD EPYC).", "a search for a step's saddles with the learned potential PET-MAD (72 atoms): 836 s on 16 vCPUs (AMD EPYC).", "rev-vdW-DF2 search for a saddle and its ends in our DFT code, with the learned potential PET-MAD choosing the steps, 2 runs (72 atoms): 644 to 1,255 s each on 16 vCPUs (AMD EPYC, Intel Xeon).", "rev-vdW-DF2 relaxation of a slab in our DFT code (64 atoms): 82 s on 16 vCPUs (Intel Xeon).", "rev-vdW-DF2 single point on a slab in our DFT code, with a search for lower electronic states, 3 runs (64 to 72 atoms): 138 to 496 s each on 16 vCPUs (Intel Xeon).", "r²SCAN+rVV10 single point on a slab in our DFT code, with a search for lower electronic states, 2 runs (64 to 72 atoms): 241 to 421 s each on 16 vCPUs (AMD EPYC, Intel Xeon).", "optB88-vdW single point on a slab in our DFT code, with a search for lower electronic states, 2 runs (64 to 72 atoms): 180 to 277 s each on 16 vCPUs (AMD EPYC, Intel Xeon).", "RPBE single point on a slab in our DFT code, with a search for lower electronic states, 2 runs (64 to 72 atoms): 124 to 151 s each on 16 vCPUs (AMD EPYC).", "searches for saddles and their ends with a learned potential, and not DFT (72 atoms): 10 s on one shared H100.", "rev-vdW-DF2 force constants of an adsorbate by finite differences in our DFT code, 2 runs (72 atoms): 537 to 1,489 s each on 16 vCPUs (AMD EPYC, Intel Xeon)."]}